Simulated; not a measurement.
{"formula": "HfTi2GaC", "space_group": "P4/mmm", "property": "electric field gradients and quadrupole couplings", "method": {"name": "r²SCAN", "program": "dft", "known_error": "In our tests on 74 crystals, none a known magnet or with a U, 83 quadrupole couplings lay typically 10% from the measured ones, but small ones can be far off, and in four salts with nearly degenerate d orbitals Fe's Mössbauer splittings were mostly 1.6 to 3 times too large."}, "notes": ["The gradients are for atoms at rest. Vzz is the tensor's principal value of largest size. A coupling is the size of eQVzz/h, for the isotope's tabulated quadrupole moment Q (Stone, IAEA, INDC(NDS)-0833, 2021).", "Spin–orbit coupling is left out, which can move the gradients at and beside Hf. In our tests it moved some heavy elements' by next to nothing, and Bi's in Bi₂Se₃ by over half.", "The gradients are those of the magnetic state, whose order, uneven filling of the orbitals or slight distortion can give a site a gradient or an asymmetry that the structure's symmetry forbids. Where it makes a site's atoms differ, the largest is given. An NQR line leaves out the hyperfine field of that order, which would split it."], "caution": "Some of these results are doubtful; see the notes after them.", "values": {"sites": {"Hf": {"Vzz_1e21_V_per_m2": -51.9, "asymmetry": 0.0, "isotope": "177Hf", "quadrupole_coupling_size_MHz": 4227, "highest_NQR_line_MHz": 906}, "Ti": {"Vzz_1e21_V_per_m2": -13.4, "asymmetry": 0.16, "isotope": "49Ti", "quadrupole_coupling_size_MHz": 79.9, "highest_NQR_line_MHz": 17.1}, "Ga": {"Vzz_1e21_V_per_m2": 2.33, "asymmetry": 0.0, "Vzz_axis": "along c", "isotope": "69Ga", "quadrupole_coupling_size_MHz": 9.65, "highest_NQR_line_MHz": 4.83}, "C": {"Vzz_1e21_V_per_m2": 0.51, "asymmetry": 0.0}}}, "structure": {"cell": {"a": 4.151, "c": 4.46}, "sites": [["Hf", "1a", 0, 0, 0], ["Ti", "2e", 0, 0.5, 0.5], ["Ga", "1c", 0.5, 0.5, 0], ["C", "1b", 0, 0, 0.5]], "relaxed_in": "r²SCAN", "starting_structure": "a calculated one from the Alexandria database"}, "ground_state": {"method": "r²SCAN", "program": "dft", "energy_above_hull_meV_per_atom": 109, "magnetic_order": "ferromagnetic", "kind_of_order_is_decided_in_this_method": false}, "notes_on_the_results": {"notes": ["By Löwdin's projections, Ga's p orbital along the axis of Vzz holds 0.92 electrons, and the two across it 0.93 each on average. These counts move charge from anions to cations, so they compare only between sites with like neighbours, and to about 0.03 electron. In our tests an imbalance of under 0.2 electron followed the gradient poorly.", "At Hf, Ti and C, a coarser mesh of k-points may change the gradient by up to a quarter, or by 0.04 × 10²¹ V/m² where it is small.", "The remaining notes are on the crystal's structure and ground state.", "The magnetic order is undecided, since the lowest states are too close to rank with confidence. DFT often gives a metal weak moments that the real one lacks, so this one's may not be real."]}, "run_times": {"this_property": ["r²SCAN single point with electric field gradients (5 atoms, 5,096 k-points, spin-polarised): 50 s on 16 vCPUs (AMD EPYC).", "r²SCAN single point with electric field gradients (5 atoms, 2,366 k-points, spin-polarised): 83 s on 4 vCPUs (AMD EPYC).", "r²SCAN single point (5 atoms, 1,134 k-points, spin-polarised): 54 s on 4 vCPUs (AMD EPYC).", "Together these used 22 vCPU-minutes."]}}